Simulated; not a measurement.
{"formula": "Ti2FeRu4RhB2", "space_group": "P2/m", "property": "Mössbauer parameters", "of": {"nucleus": "99Ru"}, "method": {"name": "r²SCAN", "program": "dft", "known_error": "In our tests its isomer shifts missed 11 measured ones by 0.06 mm/s on average, of a range of 1.9."}, "notes": ["The parameters are for atoms at rest. Velocities are for the γ ray of 89.4 keV. The coupling is eQVzz, for the excited level's tabulated quadrupole moment Q of +231 mb (Stone, IAEA, INDC(NDS)-0833, 2021). A site's number counts its element's sites in the structure's order.", "The hyperfine field rests on the calculated magnetic order, leaves out its orbital and dipolar parts, which can be as large, and isn't given as a value. In our tests on two oxides, with parallel spins, it was 0.9 and 2.9 times the measured one.", "The isomer shift is against Ru metal, from the density at the nucleus by a straight line that is fitted to the measured shifts of 11 sites. Four of those are complex ions, which we calculated in salts of our own choice. We haven't compared this nucleus's calculated couplings with measured ones.", "The gradients are those of the magnetic state, whose order, uneven filling of the orbitals or slight distortion can give a site a gradient or an asymmetry that the structure's symmetry forbids.", "The remaining notes are on the crystal's structure and ground state.", "r²SCAN can give a metal moments that are too large, or that the real one lacks, and can choose the wrong order."], "structure": {"cell": {"a": 9.081, "b": 2.976, "c": 9.158, "beta": 90.15}, "sites": [["Ti", "2m", 0.1757, 0, 0.3295], ["Ti", "2m", 0.3264, 0, 0.8189], ["Fe", "1a", 0, 0, 0], ["Fe", "1g", 0.5, 0, 0.5], ["Ru", "1e", 0.5, 0.5, 0], ["Ru", "1f", 0, 0.5, 0.5], ["Ru", "2n", 0.0735, 0.5, 0.7885], ["Ru", "2n", 0.2885, 0.5, 0.5743], ["Ru", "2n", 0.424, 0.5, 0.288], ["Rh", "2n", 0.2131, 0.5, 0.0739], ["B", "2m", 0.1243, 0, 0.6267], ["B", "2m", 0.3787, 0, 0.1275]], "relaxed_in": "r²SCAN", "starting_structure": "a calculated one from the Materials Project"}, "values": {"sites": {"Ru1": {"isomer_shift_mm_per_s": -0.09, "quadrupole_coupling_mm_per_s": -0.43, "Vzz_1e21_V_per_m2": -5.52, "asymmetry": 0.4, "Vzz_axis": "at 44° to its shortest bond (to B)", "contact_hyperfine_field_T": null}, "Ru2": {"isomer_shift_mm_per_s": -0.06, "quadrupole_coupling_mm_per_s": -0.48, "Vzz_1e21_V_per_m2": -6.19, "asymmetry": 0.34, "Vzz_axis": "at 43° to its shortest bond (to B)", "contact_hyperfine_field_T": null}, "Ru3": {"isomer_shift_mm_per_s": -0.15, "quadrupole_coupling_mm_per_s": 0.15, "Vzz_1e21_V_per_m2": 1.88, "asymmetry": 0.23, "Vzz_axis": "at 72° to its shortest bond (to B)", "contact_hyperfine_field_T": null}, "Ru4": {"isomer_shift_mm_per_s": -0.11, "quadrupole_coupling_mm_per_s": -0.17, "Vzz_1e21_V_per_m2": -2.23, "asymmetry": 0.33, "Vzz_axis": "at 48° to its shortest bond (to B)", "contact_hyperfine_field_T": null}, "Ru5": {"isomer_shift_mm_per_s": -0.11, "quadrupole_coupling_mm_per_s": 0.18, "Vzz_1e21_V_per_m2": 2.27, "asymmetry": 0.79, "Vzz_axis": "at 71° to its shortest bond (to B)", "contact_hyperfine_field_T": null}}, "mean_isomer_shift_mm_per_s": -0.11}, "ground_state": {"method": "r²SCAN", "program": "dft", "energy_above_hull_meV_per_atom": 0, "magnetic_order": "ferrimagnetic"}, "notes_on_the_results": {"notes": ["At Ru1 the calculation gives a contact hyperfine field of size 0.3 T.", "At Ru2 the calculation gives a contact hyperfine field of size 0.4 T.", "At Ru3 the calculation gives a contact hyperfine field of size 14.7 T.", "At Ru4 the calculation gives a contact hyperfine field of size 13.6 T.", "At Ru5 the calculation gives a contact hyperfine field of size 14.4 T.", "By Löwdin's projections, Ru1's d orbitals hold 7.28 electrons, and dxy + dx²−y² − (dxz + dyz)/2 − dz² is +0.16, with z along the axis of Vzz; Ru2's d orbitals hold 7.25 electrons, and dxy + dx²−y² − (dxz + dyz)/2 − dz² is +0.15, with z along the axis of Vzz; Ru5's d orbitals hold 7.35 electrons, and dxy + dx²−y² − (dxz + dyz)/2 − dz² is −0.08, with z along the axis of Vzz. These counts move charge from anions to cations, so they compare only between sites with like neighbours, and to about 0.03 electron. A positive imbalance makes Vzz more positive, but uneven p orbitals, which aren't counted, often outweigh it."]}, "run_times": {"this_property": ["r²SCAN single point with electric field gradients, 2 runs (20 atoms, spin-polarised): 74 s (352 k-points) and 1.8 min (750 k-points) on 16 vCPUs (AMD EPYC).", "r²SCAN single point (20 atoms, 352 k-points, spin-polarised): 2.3 min on 16 vCPUs (Intel Xeon).", "Together these used 85 vCPU-minutes."]}}